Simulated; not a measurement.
{"property": "adsorption energy", "adsorbate": "H", "adsorbate_name": "hydrogen atom", "adsorbate_formula": "H", "surface": "bare Ag(111)", "series": ["Adsorption of single atoms on bare Ag(111), changing the element", "Adsorption of H on the close-packed faces of bare metals, changing the metal"], "definition": "The energy of the slab with one adsorbate, less those of the relaxed clean slab and the free adsorbate, so that a negative one means binding. It has no zero-point, thermal or spin–orbit term.", "method": "Plane-wave PAW DFT, with a dipole correction and Gaussian smearing of 0.2 eV, extrapolated to none. r²SCAN+rVV10 relaxed the slabs at a cutoff of 570 eV with a shifted 2×2 mesh, and their energies are single points with a shifted 4×4 mesh. rev-vdW-DF2, vdW-DF2 and RPBE each relaxed the lowest structure and its references again, with no search of its own (so a looser form may be lower in it) and with the slab scaled to its own lattice, at 510 eV (570 for vdW-DF2). The free adsorbate is in a box, at Γ with 0.01 eV of smearing. The DFT code's cutoffs are the middle of a smooth edge, and its single points have its search for lower electronic states. The slab's runs have no spin, and that with the adsorbate was tested for a magnetic state.", "slab": "The slab was cut from the bulk crystal, with 4 atomic layers. The lowest 2 are held at the bulk's places. Its cell has 64 Ag, and one adsorbate on one side, which is 0.87 per nm².", "search": "The learned potential PET-MAD with D3 and another learned potential proposed poses from 128 starts and 8 further moves. DFT took a few steps in 4 trials, and went on to relax 3. The search didn't look for reactions with the surface or for sites beneath it, which may lie lower. Starts were put in contact, so a barrier may lie between the gas and a structure here.", "known_errors": "Against 21 measured energies of atoms, CH₃, CO and NO on late transition metals, most at a higher coverage than ours, r²SCAN+rVV10 failed our check. It missed them by 0.55 eV on average (23% of their mean), always binding too strongly, and changes between like cases by 0.14 eV (38%). The other methods' errors in the energies were 20% in rev-vdW-DF2, 8% in vdW-DF2 and 8% in RPBE. For CO and NO alone r²SCAN+rVV10's error was 51%, and it put CO on another site on 4 of 5 metals where it is measured on top. Against the RPA on its own structures, on Cu, Ru, Mo and TiN, r²SCAN+rVV10 bound molecules more strongly by 0.42 eV on average (44%, in 38 cases), and atoms and radicals by 0.45 eV (12%, in 17). rev-vdW-DF2 did so by 21% and 13%. In 70 random cases, two searches that were at least as thorough as this one differed by over 0.05 eV in five (by up to 1.2 eV, or about 50%), and in a sixth only one of them found a minimum with the molecule whole. So a lower structure is missed in a few per cent or more. In 25 cases, 1.3 to 2 times the area moved the energy by 0.02 eV on average (1%), and 0.19 at most. On ten metallic faces two more held layers moved CO's and O's energies by 0.06 eV on average (2%), and by 0.13 at most.", "adsorption_energy_eV": {"r²SCAN+rVV10": -2.23, "rev-vdW-DF2": -2.23, "vdW-DF2": -2.0, "RPBE": -1.96}, "agreement": "The 4 functionals agree on the sign. They span 0.27 eV, or 12% of r²SCAN+rVV10's value.", "the_same_from_half_of_H2_eV": {"r²SCAN+rVV10": 0.11, "rev-vdW-DF2": 0.2, "vdW-DF2": 0.45, "RPBE": 0.33}, "in_r²SCAN+rVV10": {"geometry": {"about": "A bond here is a distance within 0.4 Å of the sum of two covalent radii, or 0.3 Å with H.", "binding": "It is bonded to 3 Ag of the surface, in a hollow with no atom of the next layer beneath it.", "bonds_to_the_surface": {"adsorbate H to surface Ag": {"ang": [1.91, 1.91, 1.92], "bond_index_ICOBI": [0.17, 0.17, 0.17]}}, "height_of_its_lowest_H_over_the_outermost_Ag_ang": 0.96, "largest_move_in_the_slab_but_for_H_ang": {"Ag": 0.06}, "shortest_distance_to_its_periodic_images_ang": 11.53}, "parts_of_the_energy_eV": {"straining_the_slab": 0.03, "joining_the_two_in_those_shapes": -2.26}, "rVV10's_term_within_the_whole_eV": -0.04, "bader_charges_e": {"net_on_the_adsorbate's_atoms": -0.24, "at_its_closest_bonds_before_and_after": {"surface Ag": [-0.02, 0.06]}}, "work_function_clean_and_covered_eV": [4.51, 4.54], "d_band_centre_of_the_clean_site_from_the_fermi_level_eV": {"Ag": -4.39}, "moments_muB": {"free_adsorbate": 1.0, "clean_slab": 0.0, "slab_with_the_adsorbate": 0.0, "of_which_on_the_adsorbate_by_hirshfeld": 0.0}, "vibrations": {"about": "Harmonic and unscaled. The slab is fixed. Modes against the surface are rough, and those under 100 cm⁻¹ aren't listed.", "adsorbed_per_cm": [851, 726, 716], "change_of_zero_point_energy_on_adsorption_eV": 0.14}, "other_relaxed_structures": [{"binding": "It is bonded to 3 Ag of the surface, in a hollow with an atom of the next layer beneath it.", "closest_bonds": ["adsorbate H to surface Ag, 1.92 Å", "adsorbate H to surface Ag, 1.92 Å"], "energy_from_the_same_zero_eV": -2.22}], "structure": {"about": "In Å, from the slab's nearest atom, with z along the outward normal.", "cell_ang": [[11.53, 0.0, 0.0], [-5.765, 9.985, 0.0], [0.0, 0.0, 24.0]], "adsorbate": ["H 0.01 1.68 0.92"], "nearest_atoms_of_the_slab": ["Ag 0.00 0.00 0.00", "Ag 1.46 2.52 0.00", "Ag -1.46 2.52 0.01", "Ag 2.90 0.01 -0.06", "Ag -2.90 0.01 -0.06", "Ag 0.00 5.03 -0.06", "Ag -1.44 0.85 -2.40", "Ag 1.45 0.85 -2.40", "Ag 0.01 3.35 -2.40", "Ag 1.44 -2.48 -0.06"]}}, "as_the_other_functionals_relaxed_it": {"rev-vdW-DF2": {"lattice_longer_by_percent": 0.8, "bond_from_its_H_to_Ag_ang": 1.92}, "vdW-DF2": {"lattice_longer_by_percent": 6.2, "bond_from_its_H_to_Ag_ang": 1.97}, "RPBE": {"lattice_longer_by_percent": 3.3, "bond_from_its_H_to_Ag_ang": 1.93}}, "orbital_levels_from_the_vacuum_eV": {"about": "An empty level within 1.2 eV of the vacuum is left out.", "r²SCAN+rVV10": {"free_adsorbate": {"highest_filled": -7.98}}}, "runs_below": "They are those on the slab with its adsorbate, and any that ran out of memory. The references' had like inputs, and are left out with their warnings. The first steps were stopped after six on purpose, which the DFT code can call a failure.", "run_times": ["relaxations with a learned potential, and not DFT (65 atoms): 6 s on one shared H100.", "search for poses with the learned potential PET-MAD-S 1.6.0 and D3 (65 atoms): 296 s on 16 vCPUs (AMD EPYC).", "r²SCAN+rVV10 first steps from several poses in the DFT code (65 atoms): 1,217 s on 8 vCPUs (Intel Xeon).", "r²SCAN+rVV10 relaxation, 2 runs (65 atoms): 84 to 156 s each on 8 vCPUs (AMD EPYC).", "r²SCAN+rVV10 forces at displaced structures, for vibrations, in the DFT code (65 atoms): 483 s on 8 vCPUs (AMD EPYC).", "r²SCAN+rVV10 single point (65 atoms): 548 s on 32 vCPUs (AMD EPYC).", "r²SCAN+rVV10 single point (65 atoms): 281 s on 16 vCPUs (AMD EPYC).", "rev-vdW-DF2 relaxation (65 atoms): 107 s on 8 vCPUs (AMD EPYC).", "rev-vdW-DF2 single point (65 atoms): 75 s on 16 vCPUs (AMD EPYC).", "vdW-DF2 relaxation (65 atoms): 153 s on 8 vCPUs (AMD EPYC).", "vdW-DF2 single point (65 atoms): 69 s on 16 vCPUs (AMD EPYC).", "RPBE relaxation (65 atoms): 104 s on 8 vCPUs (AMD EPYC).", "RPBE single point (65 atoms): 95 s on 16 vCPUs (AMD EPYC)."]}